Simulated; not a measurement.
{"step": "cyclo[C(CCH2)CHCH(O)CHCHCH]* + O* → cyclo[C(CCH)CHCH(O)CHCHCH]* + OH*", "face": "Mo(111)", "about": "Part of a network of reactions for the thermal atomic layer deposition of Mo on itself. The slab was cut from the crystal at rev-vdW-DF2's lattice (a = 3.149 Å), and is 9.7 Å thick, with its lowest 50% of atoms held. In rev-vdW-DF2 its surface energy is 8% above that of the lowest face that was tried, (110). In rev-vdW-DF2's tests of this slab with Cl, CO and an adatom, a finer k-mesh than the energies' moved an energy of adsorption by up to 0.03 eV (1.5%), a wider cell (where the site was the same) by 0.010 eV (0.6%), and more held layers by 0.06 eV (3.7%), where the percentages are of those energies' mean size.", "method": "Plane-wave PAW DFT in our DFT code. rev-vdW-DF2 made the structures and vibrations, from starts that learned potentials proposed, and r²SCAN+rVV10, optB88-vdW and RPBE are single points on those structures. optB88-vdW is close kin to rev-vdW-DF2, so their agreement shows little, and RPBE has no dispersion, so it binds large fragments too weakly. A star marks what is adsorbed. Each fragment is alone in its cell on a clean face, where a film that grows is crowded and rough. Energies are electronic, with no zero-point energy unless they say so. The slab is Mo108, with its lowest 54 atoms held, in a cell of 1.55 nm² by 25 Å, with a dipole correction. Its k-mesh is 2×2 shifted for structures and 2×2 shifted for energies, which are extrapolated from a Gaussian smearing of 0.2 eV. Each energy had a search for lower electronic states. rev-vdW-DF2's also tested for a magnet, and the other methods have spin only where it found one. Wavenumbers are with the slab held still, so by the reduced mass the stretch of a bond to one of its atoms is too low, by up to about half where that atom is much the lighter. Reactants and products are each at their lowest found, and apart, from runs that aren't among those timed here. Atoms count as bonded within 1.22 times the sum of their covalent radii plus 0.1 Å, and hollows of different stacking aren't told apart.", "search": "The learned potential PET-MAD began 18 scans and 40 guesses with the bonds half made, and refined the lowest, which it also tried at 24 other places. Another learned potential climbed from 32 copies of the lowest tops. DFT tried 2 of the lowest paths, and a lower one may exist. Moves between sites and conformers are taken to be faster than the step. One calculator jumped between all these structures, which is the likely cause of any warning on its trajectory's energy.", "known_errors": ["Against 15 barriers of small molecules on Ru, Rh, Ir and NiAl, derived from measurements (three are those of functionals that match molecular beams, one of them RPBE), the mean absolute error was 0.41 eV (46% of the mean size) in rev-vdW-DF2, 0.50 (55%) in r²SCAN+rVV10, 0.35 (39%) in optB88-vdW and 0.16 (18%) in RPBE. On average rev-vdW-DF2 put the 7 from the gas 0.56 eV (77%) too low, the 5 splittings on the surface 0.29 eV (31%) too low and the 3 recombinations 0.28 eV (22%) too high. In rev-vdW-DF2, 29 differences between them of over 0.2 eV (0.87 on average) were 58% off, and 86% had the right sign. So rev-vdW-DF2 missed our pass mark (0.2 eV and 25%, with differences under 50% off and 85% right in sign). RPBE met it. Trends between faces are barely tested. No measured case had a halogen, a precursor or a large ligand, or was on Mo or a silicide.", "A random 162 steps were searched again on PET-MAD alone, about three times as hard and from another seed. In rev-vdW-DF2 its top was over 0.1 eV lower (about 14% of a typical barrier) in 24, and that much higher in 11. Only 10 of the lower ones were converged saddles that lead to the products, and those were at most 0.5 eV lower.", "As a test of the program alone, VASP made r²SCAN+rVV10 single points on the same structures for 1099 steps of smaller fragments without spin. Its barriers differed from our DFT code's by a mean 0.004 eV (0.6% of their mean size), and by at most 0.03."], "outcome": "The top is a saddle that was converged on DFT's forces, with a negative curvature along its mode. DFT relaxations from its two sides gave the structures before and after it. Those could stop at 0.05 eV/Å, so either may be a shelf and no true minimum.", "top_above_the_reactants_eV": {"rev-vdW-DF2": 0.98, "r²SCAN+rVV10": 0.93, "optB88-vdW": 1.11, "RPBE": 0.95, "range": "0.18 eV, 18% of their mean size (0.18 eV without RPBE)"}, "reaction_energy_eV": {"rev-vdW-DF2": 0.3, "r²SCAN+rVV10": 0.24, "optB88-vdW": 0.46, "RPBE": 0.2, "range": "0.26 eV, 87% of their mean size (0.22 eV without RPBE)", "signs": "agree"}, "rates": {"about": "By transition-state theory, at kT/h over the highest in free energy of the top and the two sides, with no tunnelling, diffusion or count of equivalent paths. Where two fragments meet, a constant is per site, and is to be multiplied by both coverages. The adsorbate's atoms vibrate harmonically on a rigid slab, with imaginary modes and those under 50 cm⁻¹ raised to that, which understates the entropy of what is loosely bound.", "°C": [200, 300, 400], "forward": {"rev-vdW-DF2_zero_point_change_to_the_top_eV": -0.19, "rev-vdW-DF2_prefactor_over_the_top_at_300_°C_per_s": "7.4e+12", "log10_rate_constant_per_s": {"rev-vdW-DF2": [4.3, 5.8, 6.9], "r²SCAN+rVV10": [4.8, 6.3, 7.3], "optB88-vdW": [3.0, 4.7, 6.0], "RPBE": [4.6, 6.1, 7.2], "range": [1.8, 1.6, 1.3], "range_without_RPBE": [1.8, 1.6, 1.3]}}, "backward": {"rev-vdW-DF2_zero_point_change_to_the_top_eV": -0.1, "rev-vdW-DF2_prefactor_over_the_top_at_300_°C_per_s": "2.9e+12", "log10_rate_constant_per_s": {"rev-vdW-DF2": [6.2, 7.3, 8.1], "r²SCAN+rVV10": [6.1, 7.2, 8.0], "optB88-vdW": [6.6, 7.7, 8.4], "RPBE": [5.4, 6.7, 7.6], "range": [1.2, 1.0, 0.8], "range_without_RPBE": [0.5, 0.5, 0.4]}}}, "in_rev-vdW-DF2": {"apart": {"cyclo[C(CCH2)CHCH(O)CHCHCH]*": "C to 2 Mo (×2); C to 1 Mo (×5); O to 2 Mo", "O*": "O to 4 Mo", "cyclo[C(CCH)CHCH(O)CHCHCH]*": "C to 4 Mo (×2); C to 1 Mo (×4); O to 1 Mo; C to 2 Mo", "OH*": "O to 2 Mo"}, "along_the_path": {"before": {"eV_against_the_top_on_the_structures_mesh": -0.6, "parting_C1–H3_Å": 1.13, "forming_H3–O17_Å": 2.33, "bonded": "C to 1 Mo (×4); H to 1 Mo; C to 3 Mo; C to 2 Mo (×2); O to 2 Mo (×2)"}, "top": {"eV_against_the_top_on_the_structures_mesh": 0.0, "parting_C1–H3_Å": 1.42, "forming_H3–O17_Å": 1.3, "bonded": "C to 3 Mo (×2); C to 2 Mo (×2); C to 1 Mo (×2); O to 2 Mo (×2)"}, "after": {"eV_against_the_top_on_the_structures_mesh": -0.59, "parting_C1–H3_Å": 2.61, "forming_H3–O17_Å": 0.98, "bonded": "C to 3 Mo (×2); C to 2 Mo (×2); C to 1 Mo (×3); O to 2 Mo (×2)"}}, "at_the_top": {"bonds_to_the_slab_Å": {"C1–Mo(s)": [2.41, 2.44, 2.61], "C4–Mo(s)": [2.27, 2.32, 2.36], "C5–Mo(s)": [2.37, 2.49], "C6–Mo(s)": [2.43, 2.56], "C8–Mo(s)": [2.21], "O14–Mo(s)": [2.06, 2.15], "C15–Mo(s)": [2.21], "O17–Mo(s)": [2.02, 2.08]}, "own_bonds_Å": {"C1–C4": 1.5, "C4–C5": 1.45, "C5–C6": 1.47, "C6–C8": 1.44, "C8–C10": 1.42, "C10–C12": 1.53, "C12–O14": 1.47, "C5–C15": 1.46, "C12–C15": 1.51}, "bader_charge_e": -3.21, "bader_charges_e": {"C1": -0.61, "C4": -0.51, "C5": -0.13, "C6": -0.21, "C8": -0.19, "C10": -0.17, "C12": 0.46, "O14": -1.07, "C15": -0.23, "O17": -1.06}, "work_function_eV": {"clean": 4.27, "with_it": 4.01}, "d_band_centre_of_the_bonded_atoms_when_clean_eV": -0.14, "largest_move_of_a_slab_atom_Å": 0.27, "wavenumbers_cm-1": "1434i 113 146 193 217 243 289 302 317 344 369 443 447 462 491 504 512 546 557 573 608 687 706 744 749 770 814 820 868 913 945 995 1075 1085 1122 1176 1214 1227 1235 1251 1283 1309 1332 1364 1398 2854 2890 2982 2998 3039 3055", "structure_Å": "C1 0.00 0.00 1.18; H2 0.10 0.53 2.14; H3 -1.05 -0.95 1.31; C4 0.96 -1.16 1.07; C5 2.27 -1.19 1.69; C6 2.93 -2.50 1.77; H7 2.28 -3.33 2.06; C8 4.30 -2.56 2.18; H9 4.68 -3.46 2.67; C10 5.15 -1.43 1.99; H11 6.16 -1.52 2.41; C12 4.53 -0.04 2.15; H13 4.81 0.28 3.17; O14 5.16 0.98 1.30; C15 3.03 0.02 2.00; H16 2.53 0.76 2.64; O17 -1.57 -2.13 1.18; Mo(s) -0.02 1.83 -0.68; Mo(s) -2.07 0.52 0.05; Mo(s) 2.11 0.51 0.05; Mo(s) 2.24 -2.05 -0.65; Mo(s) -0.04 -3.08 0.14; Mo(s) 4.51 -3.24 0.09; Mo(s) 4.47 1.80 -0.57; Mo(s) 6.73 0.50 0.05; Mo(s) -2.26 -2.06 -0.71"}}, "notes": ["Whatever has over nine atoms other than H is in a wider cell than the rest. Each energy is taken against its own cell's clean slab."], "run_times": ["a search for a fragment's poses with the learned potential PET-MAD (124 atoms): 1,282 s on 16 vCPUs (AMD EPYC).", "a search for a step's saddles with the learned potential PET-MAD (125 atoms): 1,636 s on 16 vCPUs (AMD EPYC).", "rev-vdW-DF2 search for a saddle and its ends in our DFT code, with the learned potential PET-MAD choosing the steps (125 atoms): 2,078 s on 16 vCPUs (Intel Xeon).", "rev-vdW-DF2 relaxation of a slab in our DFT code (108 atoms): 110 s on 16 vCPUs (AMD EPYC).", "rev-vdW-DF2 single point on a slab in our DFT code, with a search for lower electronic states, 3 runs (108 to 125 atoms): 103 to 1,193 s each on 16 vCPUs (AMD EPYC, Intel Xeon).", "r²SCAN+rVV10 single point on a slab in our DFT code, with a search for lower electronic states, 2 runs (108 to 125 atoms): 381 to 541 s each on 16 vCPUs (Intel Xeon).", "optB88-vdW single point on a slab in our DFT code, with a search for lower electronic states, 2 runs (108 to 125 atoms): 67 to 76 s each on 16 vCPUs (AMD EPYC, Intel Xeon).", "RPBE single point on a slab in our DFT code, with a search for lower electronic states, 2 runs (108 to 125 atoms): 47 to 216 s each on 16 vCPUs (AMD EPYC, Intel Xeon).", "searches for saddles and their ends with a learned potential, and not DFT (125 atoms): 19 s on one shared H100.", "rev-vdW-DF2 force constants of an adsorbate by finite differences in our DFT code, 3 runs (125 atoms): 1,216 to 1,654 s each on 16 vCPUs (AMD EPYC)."]}